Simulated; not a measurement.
{"formula": "Tl3TaS4", "space_group": "I-43m", "property": "relaxed structure and ground state", "method": {"name": "r²SCAN", "program": "ABINIT 10.8.3", "in_general": "The crystal is relaxed with density functional theory in ABINIT, a plane-wave PAW code, using r²SCAN, a meta-GGA functional, with spin. DFT starts from a learned potential's guess (PET-MAD or PET-OMat) where that lies near the starting structure, and from the starting structure too where the guess goes far. A few collinear magnetic orders are tried wherever a moment survives, and the relaxation keeps the starting symmetry unless such an order lowers it. All this is at 0 K, for perfectly ordered crystals, without zero-point energy, spin–orbit coupling, a Hubbard U or long-range dispersion forces. ABINIT's PAW files are the JTH set, which was made with PBE.", "caveats": ["Spin–orbit coupling, which is left out, may narrow this gap. In our tests on 202 insulators with thallium, pooled over methods from PBE and r²SCAN to hybrids and G₀W₀, it took 0.15 eV off the gap in the median, and up to 1.0."]}, "values": {"volume_Å3_per_atom": 29.15, "density_g_per_cm3": 6.57, "formation_energy_eV_per_atom": -0.826, "band_gap_eV": 2.89, "least_direct_gap_eV": 2.97, "magnetic_order": "none"}, "structure": {"cell": {"a": 7.755}, "sites": [["Tl", "6b", 0, 0.5, 0.5], ["Ta", "2a", 0, 0, 0], ["S", "8c", 0.1697, 0.1697, 0.1697]], "relaxed_in": "r²SCAN", "starting_structure": "a measured one from the Crystallography Open Database", "before_relaxation": {"space_group": "I-43m", "cell": {"a": 7.67}, "sites": [["Tl", "6b", 0, 0.5, 0.5], ["Ta", "2a", 0, 0, 0], ["S", "8c", 0.18, 0.18, 0.18]]}}, "measured": ["Measured at an unlisted temperature: a = 7.670 Å (Crevecoeur, Acta Crystallographica 17, 757, 1964; COD 2310548). The relaxed volume is 3.4% larger. In the measured cell, the relaxed fractional coordinates put every atom within 0.14 Å of its measured place. One Ta atom's 4 nearest S in the measured crystal lie at a mean of 2.39 Å, and in the relaxed one the same atoms lie at a mean of 2.28 Å. Either the calculation or the measurement may be at fault, since published coordinates are often much less sure than the cell."], "notes_on_the_results": {"notes": ["Relaxed Tl₃TaS₄: space group I-43m, 8 atoms in the primitive cell, 29.15 Å³ per atom, 6.57 g/cm³", "Neighbours: Tl has 4 S at 3.17 Å [TlS₄, with angles of 72 and 131°]. Ta has 4 S at 2.28 Å [TaS₄ tetrahedron]. S has 1 Ta at 2.28 Å and 3 Tl at 3.17 Å. The shortest Tl–Tl distance is 3.88 Å and Tl–Ta 3.88 Å.", "Formation energy: −0.826 eV per atom, from hcp Tl (space group P6_3/mmc), bcc Ta (space group Im-3m) and orthorhombic S₈ (space group Fddd).", "Magnetism: no moments survive from a start with parallel spins.", "Band gap (r²SCAN): 2.89 eV, indirect, from N to H. The least direct gap is 2.97 eV, at N. Spin–orbit coupling, which is left out, may narrow this gap. In our tests on 202 insulators with thallium, pooled over methods from PBE and r²SCAN to hybrids and G₀W₀, it took 0.15 eV off the gap in the median, and up to 1.0."]}, "run_times": {"this_calculation": ["ABINIT, r²SCAN single point (8 atoms, 3×3×3 k-mesh, spin-polarised, light settings): 92 s on 16 vCPUs (AMD EPYC).", "The learned potential PET-OMat, finite-difference Hessian to precondition DFT's relaxation, 2 runs (8 atoms): 9 to 13 s each on 4 vCPUs (AMD EPYC).", "ABINIT, r²SCAN relaxation, 2 runs (8 atoms, 3 steps): 3.4 min (3×3×3 k-mesh) and 4.8 min (5×5×5 k-mesh) on 16 vCPUs (AMD EPYC).", "ABINIT, r²SCAN single point with band energies (8 atoms, 4×4×4 k-mesh, bands at 29 k-points): 2.8 min on 16 vCPUs (Intel Xeon).", "Together these used 3.4 vCPU-hours."]}}